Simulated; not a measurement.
{"film": "amorphous In–Ga–Zn oxide (In:Ga:Zn = 1:4:1)", "defect": "an oxygen vacancy", "method": "Plane-wave PAW DFT in VASP 6.6.1, with the potentials In_d, Ga_d_GW, Zn, O and H, at 450 eV, in a periodic amorphous cell of about 72 metal atoms, made self-consistent at the one k-point (¼, ¼, ¼). Each run begins with a rough one in PBEsol, which in a charged cell gives a BRMIX warning, as it starts from neutral atoms. Every run is a single point at a structure that r²SCAN relaxed in our DFT code, in a cell that a learned potential had quenched. A defect's structure is a minimum from a search about one site. It needn't be the lowest there, nor its charge the stable one. The cell has one defect for about 100 O, and a uniform background cancels any charge. Its O are matched to the perfect film's by the least movement, which also names any vacant site, and a distance from the defect is from the nearest of that site and its H. The O K edge is the absorption of X-rays by one O's 1s electron, in the dipole approximation, as the mean of three polarisations. The cell is made self-consistent, without spin, with a whole 1s electron or half of one taken from that O and from the cell, in the meta-GGA r²SCAN or LAK. With that density held, the empty levels are found at four special k-points. A line's energy is its level, plus the cost in total energy of the whole hole in the same functional, plus one constant for each method, which puts crystalline ZnO's highest peak at 537.6 eV, the median of seven published spectra, which span 1.1 eV. Lines are Gaussians, 1 eV wide at half height, and there are no vibrations or excitations of a second electron. Everything is for 528 to 548 eV. The edge is where the cross-section first reaches 0.25 Mb, the mean energy is weighted by it, and a peak is a maximum that stands out by 3% of the highest. An initial-state shift is the depth of r²SCAN's 1s level with no hole, less the mean in the perfect cell. For that, the levels of the half of the atoms that lie furthest from the defect are aligned with the perfect cell's. The O is the hydroxyl's, or at a vacancy the one within 4 Å whose level the vacancy changes most, up or down. It's compared with the O at the same site of the perfect film. A film's spectrum would be the mean over all its O. The initial-state shifts aren't corrected for the charged defect's periodic images or background. In, Ga and Zn count as bonded to O within 2.65, 2.35 and 2.5 Å, and to H within 2.45, 2.2 and 2.25, and H to O within 1.3.", "film's_making": "The film is modelled by 8 cubic, periodic and stoichiometric cells of 174 atoms, with no surface and no hydrogen of their own. A learned potential cooled each from a melt, at 10 K/ps from 1,900 to 700 K, at no pressure. r²SCAN relaxed the cells to zero pressure, though a cube keeps a shear stress of about 1 GPa, and aged them: it put a vacancy (neutral, and +2) or a proton at each O, or a hydride beside each metal atom, relaxed, undid that and relaxed again, and kept any form that was over 0.04 eV lower with no O–O or metal–metal bond. A wider search can still find lower ones. A sputtered or ALD film isn't made so, and its structure may differ.", "known_errors": "At three sites in r²SCAN with a whole hole, a 3×3×3 mesh in place of the four k-points changed the cross-section by 1% on average, and moved the edge and peaks by at most 0.1 eV, though a faint peak can come or go. No larger cell was tried, and no second code has repeated a spectrum.", "lab_check": "Six measured peaks of crystalline β-Ga₂O₃, In₂O₃ and Mg(OH)₂ were compared with our nearest ones. On the scale that we had fixed beforehand, from the highest peaks of ZnO and MgO, r²SCAN's with a whole hole were 1.0 eV off on average, or 30% of the peaks' spacing, which misses our bar of 15%. That matched different peaks of MgO, so after seeing the spectra we set the scale here on ZnO alone. On it the miss is 0.5 eV (15%) with a whole hole in either functional, which is no fresh test. Half a hole does as well on the oxides, but gives no separate first peak in the hydroxide. The heights weren't checked, and we found no measured spectrum of a film like these or of a defect.", "series": "O K edges: oxygen vacancies in amorphous In–Ga–Zn oxide (In:Ga:Zn = 1:4:1)", "cell": {"name": "cell 4, site 149", "atoms_with_no_defect": "In12 Ga48 Zn12 O102", "side_Å": 12.87, "film's_density_g/cm³": 5.53}, "charge": "+2", "metals_about_the_vacant_site_in_the_perfect_film": "InGa2Zn", "atoms_within_4_Å_of_the_defect_or_described_below,_by_their_numbers_in_this_cell,_xyz_in_Å": "the vacant site: 0.00 0.00 0.00; Ga 48: -1.24 -0.96 1.13; O 170: -0.70 0.73 1.76; Zn 70: 0.90 1.58 1.27; O 92: 1.09 0.28 -2.04; In 2: 1.22 -1.63 -1.17; O 99: -0.09 -2.33 0.43; Ga 33: -0.43 1.43 -1.88; O 155: 0.63 2.41 -0.60; O 139: -2.52 -0.86 -0.17; O 83: 2.65 -0.96 0.28; O 79: -2.04 1.80 -0.99; O 171: -1.61 0.07 -2.79; O 169: 1.35 -1.43 2.80; O 118: -0.53 -2.56 -2.21; Ga 26: -3.10 0.31 -1.64; O 82: 2.60 1.24 2.12; Ga 58: 2.82 -0.58 2.12; O 75: -2.03 -1.23 2.76; In 0: 2.59 1.84 -1.88; Ga 55: -1.18 -3.46 -0.73; Ga 42: -1.59 0.63 3.43", "about_this_form": ["The film doesn't go back once this defect is undone, so its changes include a lasting rearrangement."], "O": "atom 170", "is": "the most changed O within 4 Å", "neighbours_(and_how_many_O_each_metal_has)": "Zn at 1.88 Å (4 O), Ga at 1.88 Å (4 O), Ga at 1.90 Å (5 O)", "from_the_defect_Å": 2.03, "in_the_perfect_film": "Ga at 1.81 Å (5 O), Ga at 1.91 Å (5 O), Zn at 1.94 Å (5 O)", "moved_from_there_Å": 1.48, "initial-state_shift_in_r²SCAN_eV": 0.14, "of_which_the_change_from_the_perfect_film_eV": 0.54, "absorption_in_the_perfect_film": {"cross-section_in_Mb_at_every_0.5_eV_from_528_eV": {"r²SCAN, whole hole": "0.00 0.00 0.00 0.00 0.00 0.00 0.01 0.04 0.10 0.21 0.40 0.77 0.96 0.84 0.75 0.74 0.76 0.92 1.03 1.01 0.97 0.84 0.71 0.66 0.72 0.80 0.77 0.68 0.55 0.45 0.34 0.24 0.20 0.20 0.20 0.21 0.24 0.26 0.27 0.29 0.32", "r²SCAN, half a hole": "0.00 0.00 0.00 0.00 0.00 0.01 0.03 0.07 0.12 0.18 0.34 0.60 0.79 0.76 0.74 0.73 0.76 0.88 0.95 1.05 1.14 1.05 0.96 0.94 0.98 0.98 1.02 1.02 0.85 0.65 0.45 0.33 0.29 0.26 0.26 0.29 0.28 0.29 0.31 0.34 0.35", "LAK, whole hole": "0.00 0.00 0.00 0.00 0.00 0.00 0.01 0.04 0.11 0.23 0.46 0.81 0.92 0.80 0.76 0.76 0.77 0.89 0.95 0.96 0.92 0.79 0.68 0.63 0.69 0.78 0.72 0.65 0.54 0.44 0.34 0.24 0.20 0.20 0.20 0.21 0.24 0.25 0.27 0.29 0.32"}, "peaks_in_eV_(and_Mb)": {"r²SCAN, whole hole": "534.0 (0.96), 537.0 (1.03), 540.5 (0.81)", "r²SCAN, half a hole": "534.1 (0.79), 538.0 (1.14), 541.2 (1.05)", "LAK, whole hole": "533.8 (0.93), 537.6 (0.96), 540.5 (0.78)"}, "edge_eV": {"r²SCAN, whole hole": 532.65, "r²SCAN, half a hole": 532.75, "LAK, whole hole": 532.57}, "mean_energy_eV": {"r²SCAN, whole hole": 538.61, "r²SCAN, half a hole": 539.12, "LAK, whole hole": 538.57}}, "absorption_with_the_defect": {"cross-section_in_Mb_at_every_0.5_eV_from_528_eV": {"r²SCAN, whole hole": "0.00 0.00 0.00 0.00 0.00 0.00 0.01 0.06 0.16 0.30 0.51 0.89 1.21 1.27 1.05 0.81 0.70 0.63 0.64 0.71 0.74 0.73 0.66 0.53 0.47 0.50 0.54 0.50 0.45 0.47 0.48 0.43 0.40 0.41 0.41 0.39 0.35 0.33 0.34 0.35 0.34", "r²SCAN, half a hole": "0.00 0.00 0.00 0.00 0.00 0.01 0.03 0.08 0.16 0.22 0.36 0.59 0.92 1.23 1.29 1.20 0.94 0.79 0.75 0.71 0.82 0.92 0.82 0.66 0.62 0.66 0.67 0.59 0.57 0.65 0.61 0.53 0.50 0.50 0.49 0.45 0.41 0.39 0.39 0.39 0.40", "LAK, whole hole": "0.00 0.00 0.00 0.00 0.00 0.00 0.02 0.07 0.18 0.34 0.57 0.94 1.18 1.21 1.03 0.79 0.68 0.63 0.66 0.71 0.68 0.65 0.60 0.50 0.45 0.48 0.52 0.49 0.45 0.46 0.47 0.42 0.39 0.39 0.39 0.38 0.35 0.33 0.34 0.34 0.33"}, "peaks_in_eV_(and_Mb)": {"r²SCAN, whole hole": "534.3 (1.28), 538.0 (0.74), 541.0 (0.54)", "r²SCAN, half a hole": "534.9 (1.29), 538.5 (0.92), 540.8 (0.68), 542.6 (0.66)", "LAK, whole hole": "534.3 (1.22), 537.5 (0.71), 541.0 (0.52)"}, "edge_eV": {"r²SCAN, whole hole": 532.33, "r²SCAN, half a hole": 532.66, "LAK, whole hole": 532.24}, "mean_energy_eV": {"r²SCAN, whole hole": 538.72, "r²SCAN, half a hole": 539.09, "LAK, whole hole": 538.64}}, "change_from_the_perfect_film_eV": {"edge": {"r²SCAN, whole hole": -0.32, "r²SCAN, half a hole": -0.09, "LAK, whole hole": -0.33}, "mean energy": {"r²SCAN, whole hole": 0.11, "r²SCAN, half a hole": -0.03, "LAK, whole hole": 0.07}}, "run_times": ["r²SCAN ground state, with core levels and field gradients, in VASP, 2 runs (173 to 174 atoms): 681 to 909 s each on 16 vCPUs (AMD EPYC, Intel Xeon).", "r²SCAN single point with a core hole, and its absorption at that density, in VASP, 2 runs (173 to 174 atoms): 2,365 to 2,658 s each on 16 vCPUs (AMD EPYC).", "r²SCAN single point with half a core hole, and its absorption at that density, in VASP, 2 runs (173 to 174 atoms): 2,269 to 3,632 s each on 16 vCPUs (AMD EPYC, Intel Xeon).", "LAK single point with a core hole, and its absorption at that density, in VASP, 2 runs (173 to 174 atoms): 1,466 to 1,843 s each on 16 vCPUs (AMD EPYC, Intel Xeon).", "LAK ground state, with core levels and field gradients, in VASP, 2 runs (173 to 174 atoms): 648 to 936 s each on 16 vCPUs (AMD EPYC, Intel Xeon)."]}